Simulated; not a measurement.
{"formula": "MgTaNiIr", "space_group": "F-43m", "property": "Bader charges", "method": {"name": "r²SCAN, with Bader's analysis of the density", "program": "our DFT code", "known_error": "In our tests on over 100 crystals, our DFT code's and VASP's mean charges of an element differed by 0.01 e in the median, and by about 0.3 e at most, in perchlorates, where our DFT code's match a calculation with all the electrons."}, "notes": ["A Bader charge is not an oxidation state: in a salt it's usually smaller, and in an alloy it also counts how the atoms share the space.", "Our own script averages the atoms' charges, and gives any maximum of the density on a bond between two like atoms of a non-metal or metalloid to those atoms.", "The values leave out spin–orbit coupling.", "The remaining notes are on the crystal's structure and ground state.", "r²SCAN can choose the wrong magnetic order, or give one to a crystal that really has none."], "caution": "The crystal's structure or ground state is in some doubt; see the notes after the results.", "structure": {"cell": {"a": 6.184}, "sites": [["Mg", "4a", 0, 0, 0], ["Ta", "4b", 0.5, 0.5, 0.5], ["Ni", "4c", 0.25, 0.25, 0.25], ["Ir", "4d", 0.75, 0.75, 0.75]], "relaxed_in": "r²SCAN", "starting_structure": "a calculated one from the Alexandria database"}, "values": {"mean_charges_e": {"Mg": 1.61, "Ta": 1.32, "Ni": -0.65, "Ir": -2.28}, "mean_basin_volumes_Å3": {"Mg": 4.9, "Ta": 14.0, "Ni": 15.1, "Ir": 25.2}}, "ground_state": {"method": "r²SCAN", "program": "our DFT code", "energy_above_hull_meV_per_atom": 39, "magnetic_order": "antiferromagnetic"}, "notes_on_the_results": {"notes": ["The remaining notes are on the crystal's structure and ground state.", "Calculated moments can open a gap as narrow as this crystal's in one that is really a metal, as r²SCAN's do in TaSe₂, though a real gap may also be wider."]}, "run_times": {"this_property": ["Our DFT code, r²SCAN single point with Bader charges (8 atoms, 2,048 k-points, spin-polarised): 66 s on 16 vCPUs (AMD EPYC)."]}}